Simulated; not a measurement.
{"formula": "V3O4F2", "space_group": "P2_1", "property": "electric field gradients and quadrupole couplings", "method": {"name": "r²SCAN+U (U = 1 eV on V)", "program": "dft", "known_error": "In our tests on 74 crystals, none a known magnet or with a U, 83 quadrupole couplings lay typically 10% from the measured ones, but small ones can be far off, and in four salts with nearly degenerate d orbitals Fe's Mössbauer splittings were mostly 1.6 to 3 times too large."}, "notes": ["The gradients are for atoms at rest. Vzz is the tensor's principal value of largest size. A coupling is the size of eQVzz/h, for the isotope's tabulated quadrupole moment Q (Stone, IAEA, INDC(NDS)-0833, 2021). A site's number counts its element's sites in the structure's order.", "The gradients are those of the magnetic state, whose order, uneven filling of the orbitals or slight distortion can give a site a gradient or an asymmetry that the structure's symmetry forbids. Where it makes a site's atoms differ, the largest is given. An NQR line leaves out the hyperfine field of that order, which would split it.", "The remaining notes are on the crystal's structure and ground state.", "In our tests on oxides, the gap in r²SCAN with a U missed measured ones by 0.5 eV on average, and was about as often too wide as too narrow.", "r²SCAN+U can choose the wrong magnetic order, or give one to a crystal that really has none."], "caution": "Some of these results are doubtful; see the notes after them.", "structure": {"cell": {"a": 5.512, "b": 4.57, "c": 7.583, "beta": 92.97}, "sites": [["V", "2a", 0.0823, 0, 0.3473], ["V", "2a", 0.2675, 0.539, 0.0054], ["V", "2a", 0.3929, 0.0452, 0.6891], ["O", "2a", 0.1207, 0.8288, 0.5741], ["O", "2a", 0.2113, 0.3213, 0.7734], ["O", "2a", 0.2908, 0.7121, 0.2354], ["O", "2a", 0.444, 0.8323, 0.8943], ["F", "2a", 0.0569, 0.2142, 0.1], ["F", "2a", 0.3914, 0.2278, 0.4417]], "relaxed_in": "r²SCAN+U (U = 1 eV on V)", "starting_structure": "a calculated one from the Materials Project"}, "values": {"sites": {"V1": {"Vzz_1e21_V_per_m2": 5.95, "asymmetry": 0.96, "Vzz_axis": "at 24° to its shortest bond (to O)", "isotope": "51V", "quadrupole_coupling_size_MHz": 7.48, "highest_NQR_line_MHz": 1.44}, "V2": {"Vzz_1e21_V_per_m2": -5.81, "asymmetry": 0.64, "Vzz_axis": "towards a neighbouring O", "isotope": "51V", "quadrupole_coupling_size_MHz": 7.31, "highest_NQR_line_MHz": 1.5}, "V3": {"Vzz_1e21_V_per_m2": 9.07, "asymmetry": 0.34, "Vzz_axis": "towards a neighbouring O", "isotope": "51V", "quadrupole_coupling_size_MHz": 11.4, "highest_NQR_line_MHz": 2.41}, "O1": {"Vzz_1e21_V_per_m2": -2.16, "asymmetry": 0.35, "isotope": "17O", "quadrupole_coupling_size_MHz": 1.34, "highest_NQR_line_MHz": 0.392}, "O2": {"Vzz_1e21_V_per_m2": -2.15, "asymmetry": 0.46, "isotope": "17O", "quadrupole_coupling_size_MHz": 1.33, "highest_NQR_line_MHz": 0.383}, "O3": {"Vzz_1e21_V_per_m2": -1.83, "asymmetry": 0.95, "isotope": "17O", "quadrupole_coupling_size_MHz": 1.13, "highest_NQR_line_MHz": 0.302}, "O4": {"Vzz_1e21_V_per_m2": 1.72, "asymmetry": 0.74, "isotope": "17O", "quadrupole_coupling_size_MHz": 1.06, "highest_NQR_line_MHz": 0.294}, "F1": {"Vzz_1e21_V_per_m2": -7.08, "asymmetry": 0.4}, "F2": {"Vzz_1e21_V_per_m2": -7.27, "asymmetry": 0.63}}}, "ground_state": {"method": "r²SCAN+U", "program": "dft", "energy_above_hull_meV_per_atom": 9, "magnetic_order": "ferromagnetic"}, "notes_on_the_results": {"notes": ["By Löwdin's projections, V1's d orbitals hold 3.22 electrons, and dxy + dx²−y² − (dxz + dyz)/2 − dz² is +0.24, with z along the axis of Vzz; V2's d orbitals hold 3.23 electrons, and dxy + dx²−y² − (dxz + dyz)/2 − dz² is −0.51, with z along the axis of Vzz; V3's d orbitals hold 3.17 electrons, and dxy + dx²−y² − (dxz + dyz)/2 − dz² is +0.50, with z along the axis of Vzz. These counts move charge from anions to cations, so they compare only between sites with like neighbours, and to about 0.03 electron. A positive imbalance makes Vzz more positive, but uneven p orbitals, which aren't counted, often outweigh it.", "Where the asymmetry is near 1, Vzz's sign and axis say little.", "The remaining notes are on the crystal's structure and ground state.", "Another structure of this formula, one from the Materials Project in space group Pmn2_1, lies 8 meV per atom below the crystal.", "The electrons with a U may settle in several states, and this is the lowest that a search found in this cell."]}, "run_times": {"this_property": ["r²SCAN+U single point with electric field gradients (18 atoms, 192 k-points, spin-polarised): 59 s on 16 vCPUs (AMD EPYC).", "r²SCAN+U single point (18 atoms, 192 k-points, spin-polarised): 57 s on 16 vCPUs (AMD EPYC).", "Together these used 31 vCPU-minutes."]}}